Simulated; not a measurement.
{"formula": "RbCuPuTe2Se", "space_group": "P2_1/m", "property": "magnetic ground state among collinear orders", "method": {"name": "r²SCAN+rVV10", "program": "dft", "known_error": "On compounds of Ce, Yb and the actinides in our tests, it told rightly whether a magnet has a net moment or is an antiferromagnet in 29 of 41, and gave moments to 30 of 43 that have no magnetic order."}, "notes": ["The moments are spins alone, and a site's is that within a sphere whose radius is about 0.4 of its atom's shortest bond.", "A label such as Te1 counts that element's sites, in the structure's order.", "The values with spin–orbit coupling rest on a further run, with no atom moved and the spins started along c. All the others leave it out. A small change in an actinide's spin doesn't show that the coupling matters little.", "A partly filled 5f shell has several states in r²SCAN, and a calculation can end in one that is up to 0.1 eV per atom above the lowest, with another gap and another ranking of the magnetic orders. In our tests, r²SCAN's volumes for metals with moments on plutonium ran from 6% too small to 10% too large.", "The moments on plutonium are the spins alone, without the orbital moment, which opposes the spin and is usually as large or larger. The real moments on plutonium, and their order, may be quite different, and in many such metals they vanish. With five 5f electrons plutonium's real moment is about 1 μB at most, and with six it is zero, so a larger spin here doesn't mean a larger real moment.", "DFT can miss strong correlation in the 5f bands of plutonium, so the real states at the Fermi level may be quite different.", "r²SCAN+rVV10 can give a metal moments that are too large, or that the real one lacks, and can choose the wrong order."], "caution": "Some of these results are doubtful; see the notes after them.", "structure": {"cell": {"a": 9.559, "b": 4.188, "c": 10.24, "beta": 109.43}, "sites": [["Rb", "2e", 0.2673, 0.25, 0.2557], ["Cu", "2e", 0.4253, 0.25, 0.9112], ["Pu", "2e", 0.8265, 0.25, 0.3511], ["Te", "2e", 0.405, 0.25, 0.6469], ["Te", "2e", 0.7119, 0.25, 0.0343], ["Se", "2e", 0.9654, 0.25, 0.6453]], "relaxed_in": "r²SCAN+rVV10", "starting_structure": "a calculated one from the Open Quantum Materials Database"}, "values": {"magnetic_order": "antiferromagnetic", "kind_of_order_is_decided_in_this_method": false, "net_moment_μB_per_formula_unit": 0.0, "site_moments_μB": {"Cu": [0.03, -0.03], "Pu": [4.54, -4.54], "Te1": [0.08, -0.08], "Te2": [0.05, -0.05], "Se": [0.12, -0.12]}, "with_spin_orbit": {"sizes_of_spin_moments_μB": {"Pu": 4.33}}, "without_it_on_the_same_k_points": {"sizes_of_spin_moments_μB": {"Pu": 4.55}}, "list_of_orders": [{"order": "parallel spins", "energy_meV_per_magnetic_atom": 0}, {"order": "spins opposed in none of the Pu–Pu pairs at 4.19 Å, none at 4.24 Å and 1/4 at 8.08 Å", "energy_meV_per_magnetic_atom": 14.0}, {"order": "the ground state's order (spins opposed in none of the Pu–Pu pairs at 4.19 Å, none at 4.24 Å and all at 8.08 Å)", "energy_meV_per_magnetic_atom": 22}, {"order": "spins opposed in none of the Pu–Pu pairs at 4.19 Å, none at 4.24 Å and half at 8.08 Å", "energy_meV_per_magnetic_atom": 23}, {"order": "spins opposed in all of the Pu–Pu pairs at 4.19 Å, half at 4.24 Å and half at 8.08 Å", "energy_meV_per_magnetic_atom": 23}]}, "ground_state": {"method": "r²SCAN+rVV10", "program": "dft", "energy_above_hull_meV_per_atom": 27}, "notes_on_the_results": {"notes": ["By their coarse meshes of k-points, the list's energies can be several meV off.", "The magnetic order is undecided, since the lowest states are too close to rank with confidence. One of them has a net moment of 4.2 μB per formula unit, and the values are for another. Spins are parallel out to 7.28 Å, and opposed in all of the Pu–Pu pairs at 8.08 Å and in none at 8.38 Å. The spins form (100) layers 3.1 to 5.9 Å apart, two up and two down.", "This is the lowest state found from ten collinear starts. The list's distances and energies, per Pu, are from rougher runs with fewer k-points, on the structure relaxed from parallel spins. With the two compared states relaxed and with the full k-points, this state lies 2.8 meV per Pu below parallel spins. The list leaves out further states, from +52 up."]}}